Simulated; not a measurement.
{"material": "amorphous SiO₂/largely crystalline HfO₂ with an oxide layer of 75% Mo and 25% Dy", "family": "dipole layers between amorphous silica and largely crystalline hafnia", "design": {"dopant": "Mo", "codopant": "Dy", "share": 25}, "added_cations_1e14_per_cm2": {"Dy": 1.81, "Mo": 5.44}, "method": "Learned potentials made this structure. NEP89 quenched the two films, and PET-MAD relaxed them, and then, with every mass set to 25 u, melted the middle of the stack at 5000 K, held it at 3200 K for 4.5 ps, cooled it to 1400 K in 9 ps and then to 100 K, and relaxed it. r²SCAN in our DFT code at 500 eV (PAW, Γ point, dipole correction) then relaxed it for up to 12 steps, towards 0.12 eV/Å. Atoms tagged 0 stayed where the potentials put them, and those tagged 2 moved as one body. The undoped stacks' and crystalline oxides' values were calculated beforehand in our DFT code, with the same PAW files. A threshold shift is the vacuum step of a blank, which is the same stack with a layer of HfO₂, less this stack's. The learned potential is poor for open 4f shells, so it melted Y in place of Dy, and only the DFT relaxation tells the two apart. There Dy is trivalent, with its 4f electrons held in the core, so their levels are left out of the gap.", "check_against_measurements": "This method missed its check: for six elements, differences between mean shifts were 0.32 V off, where 0.25 was allowed and predicting no change gives 0.44. That supports a large change's direction, and not its size. The other quantities are unchecked. Measured with Dy alone, in other stacks: about −0.25 V from a 1 nm cap, of which an unknown share reached the interface (Van Elshocht et al., Journal of Vacuum Science and Technology B 27, 209, 2009). No measured shift was compared for Mo.", "limits": "There is no silicon channel, gate metal or fixed charge, and the layer was put at the interface by hand. The potentials have no explicit long-range electrostatics. PET-MAD's energies favour large dipoles more than r²SCAN's do, so it probably exaggerates differences between layers. The slab's free faces can set its gap. The melt's height is fixed by an assumed volume for each oxide, which the added thickness mostly repeats.", "note": "This is one small glass. Its step scatters from glass to glass by 0.6 to 1.2 V, depending on the layer, so only the mean of many is a prediction. A state's shares are as our DFT code divides it among the atoms, and another division would give other shares.", "caution": "Some of these results are doubtful; see the notes after them.", "zero_of_the_shifts": "The blank only adds HfO₂ to HfO₂, which should shift nothing, yet its vacuum step lies 0.26 ± 0.05 V from that of the stack with no layer, for an unknown cause. So the zero of these shifts is unsure by about that much, and those from the blank were mostly more negative than the measured ones. This layer's mean shift is negative from the blank and positive from the stack with no layer, so the calculation doesn't show which way it moves a threshold.", "threshold_shift_of_all_cells_V": {"mean": -0.153, "standard_error": 0.077, "cells": 123, "mean_from_the_stack_with_no_layer": 0.105}, "r2SCAN": {"vacuum_step_hafnia_less_silica_eV": -0.447, "slab_gap_eV": 2.306, "highest_filled_state_shares": {"Si": 0.0, "O": 0.95, "Hf": 0.04, "Mo": 0.0, "Dy": 0.0}, "lowest_empty_state_shares": {"Si": 0.01, "O": 0.4, "Hf": 0.02, "Mo": 0.57, "Dy": 0.0}, "threshold_shift_V": -1.574, "largest_force_left_eV_per_angstrom": 0.081, "dopants": {"Dy": {"effective_coordination_number": 6.35, "oxygen_bond_angstrom": 2.315, "share_of_its_oxygens_on_Si": 0.0, "share_of_its_oxygens_on_Hf": 0.83}, "Mo": {"effective_coordination_number": 3.9, "oxygen_bond_angstrom": 1.777, "share_of_its_oxygens_on_Si": 0.24, "share_of_its_oxygens_on_Hf": 0.4}}, "Si_O_Si_bridges": 45, "oxygens_on_one_Si": 6, "O_O_bonds": 0}, "structure_from_the_learned_potentials": {"cell_angstrom": [10.5, 10.5, 30.0], "elements": "Si O O Si O O Si O O O O O O O O O O O Si Si O Si O O O O Si Si O O Si O O Si Si O Si O Si Si O O O O Si Si O O O O O O O Si Si O O O Si Si Si O O Si O O O Si O O O Si O Hf Hf O Hf O O O Hf O O Hf O O O O O O Hf Hf Hf O O O O Hf O Hf Hf O O Hf Hf O O Hf O Hf Hf O Hf O Hf O Hf O O O O O Hf O O Hf O O O Hf O O O O O O O O O O O Hf O Hf O O O O O Mo O O Mo Dy O O O O Dy Mo O O O O O O O Mo O O O Mo Mo", "tags": "11011001011100100110111101100100010001010000011110010010001101101000101011122212211221222112121122221112122112222112111122112212112121122122111211111111111111111111111111111", "positions_angstrom": [[4.109, 10.077, 11.295], [3.181, 6.479, 9.738], [6.627, 9.704, 5.219], [9.638, 1.289, 10.725], [0.72, 0.504, 15.57], [6.718, 4.893, 7.413], [4.509, 2.993, 8.126], [5.878, 2.943, 9.001], [7.6, 8.615, 7.511], [0.305, 0.981, 11.842], [5.648, 5.621, 11.569], [7.066, 9.754, 9.84], [5.556, 5.339, 5.076], [1.045, 4.351, 5.736], [4.167, 9.867, 9.699], [8.348, 3.036, 8.076], [1.243, 9.675, 5.35], [7.613, 4.73, 9.931], [2.149, 5.808, 10.818], [0.204, 8.68, 6.126], [3.42, 8.701, 11.818], [7.133, 10.303, 11.357], [3.056, 0.682, 11.789], [1.412, 6.971, 11.662], [4.457, 6.346, 7.195], [8.14, 1.084, 11.325], [6.478, 5.968, 12.958], [7.862, 9.688, 6.296], [9.864, 2.401, 6.039], [1.016, 4.934, 10.052], [4.021, 10.445, 8.235], [7.293, 3.114, 5.628], [2.915, 6.08, 5.102], [0.794, 3.382, 9.666], [3.371, 5.82, 8.258], [4.822, 3.277, 6.546], [7.117, 3.914, 8.656], [9.9, 0.291, 9.457], [1.555, 5.878, 5.992], [7.006, 6.002, 10.692], [3.652, 4.265, 8.675], [3.831, 10.454, 5.115], [1.917, 5.953, 7.573], [3.85, 1.557, 8.325], [6.113, 4.17, 6.074], [1.793, 1.659, 11.836], [6.81, 7.174, 9.608], [7.837, 6.377, 12.059], [5.581, 10.495, 11.832], [1.891, 1.73, 5.968], [5.171, 9.845, 7.254], [1.924, 2.552, 10.493], [8.015, 0.734, 6.784], [0.844, 2.901, 6.472], [1.804, 8.518, 11.716], [9.223, 9.119, 5.618], [2.683, 10.059, 7.4], [0.941, 3.118, 8.086], [10.444, 9.264, 9.277], [7.672, 8.446, 9.111], [2.395, 0.167, 5.913], [2.628, 4.84, 14.961], [7.78, 9.219, 12.389], [8.362, 2.306, 6.605], [1.17, 9.14, 10.348], [4.749, 7.971, 5.196], [0.517, 7.113, 5.734], [4.431, 6.442, 5.581], [9.21, 8.259, 9.627], [0.293, 8.938, 7.733], [9.881, 2.817, 10.245], [5.069, 9.499, 5.655], [7.056, 4.022, 20.104], [6.31, 2.257, 20.831], [6.682, 9.931, 17.291], [3.601, 9.124, 23.105], [4.718, 7.376, 23.394], [6.083, 0.373, 24.866], [4.938, 7.405, 21.282], [3.599, 5.63, 23.106], [4.716, 0.375, 23.391], [9.338, 5.494, 19.3], [4.936, 2.017, 19.419], [7.382, 9.118, 24.495], [3.601, 2.127, 23.104], [10.296, 7.498, 21.13], [8.851, 5.622, 23.106], [6.127, 2.119, 22.908], [8.526, 0.369, 24.917], [5.195, 0.271, 21.267], [1.138, 9.305, 20.84], [2.133, 9.123, 24.499], [0.451, 5.563, 20.548], [3.277, 3.877, 24.918], [8.096, 9.357, 20.392], [4.823, 3.903, 21.268], [8.526, 3.867, 24.916], [4.716, 3.878, 23.392], [8.531, 7.371, 24.923], [7.378, 2.118, 24.492], [3.747, 3.748, 19.437], [2.813, 10.127, 17.72], [5.767, 5.421, 16.347], [2.13, 2.125, 24.494], [2.04, 8.129, 18.026], [0.834, 3.876, 24.868], [8.853, 9.118, 23.105], [3.787, 0.215, 19.533], [3.997, 3.77, 17.441], [9.97, 7.37, 23.397], [9.966, 3.87, 23.392], [0.882, 9.114, 22.914], [7.381, 5.62, 24.495], [10.241, 0.299, 21.143], [6.217, 8.935, 20.867], [3.282, 7.378, 24.925], [8.608, 7.396, 19.476], [2.851, 4.937, 12.009], [2.525, 1.943, 18.951], [7.992, 1.632, 20.09], [6.129, 9.117, 22.91], [6.089, 7.371, 24.868], [1.448, 1.047, 17.505], [2.717, 1.931, 16.151], [6.084, 3.874, 24.866], [2.13, 5.626, 24.498], [6.765, 6.638, 18.832], [0.877, 2.119, 22.91], [10.356, 1.89, 18.593], [9.084, 0.128, 19.165], [6.128, 5.621, 22.91], [5.156, 0.79, 16.847], [0.879, 5.619, 22.912], [10.104, 3.854, 21.284], [8.26, 7.301, 14.847], [3.277, 0.377, 24.916], [8.85, 2.118, 23.102], [3.538, 7.041, 17.285], [0.839, 7.37, 24.873], [0.835, 0.375, 24.867], [8.378, 8.84, 18.016], [6.053, 5.712, 20.704], [7.486, 7.107, 21.11], [9.967, 0.37, 23.392], [6.774, 4.837, 14.011], [2.82, 8.728, 19.821], [4.627, 5.562, 19.187], [7.841, 2.343, 14.67], [0.478, 9.712, 18.813], [5.292, 6.556, 17.513], [8.0, 0.86, 17.641], [0.317, 4.846, 13.494], [7.356, 8.494, 14.083], [8.432, 3.37, 18.519], [1.246, 9.131, 13.14], [5.957, 8.022, 16.799], [1.99, 4.256, 20.203], [9.297, 9.509, 14.479], [0.95, 2.202, 20.678], [1.918, 4.321, 13.52], [2.391, 0.404, 21.002], [6.518, 3.056, 17.051], [5.068, 2.914, 14.854], [8.654, 4.3, 16.376], [5.925, 7.396, 13.598], [0.934, 8.316, 16.059], [5.545, 9.599, 19.013], [4.456, 2.385, 16.374], [6.774, 9.745, 15.163], [1.948, 2.469, 13.237], [1.09, 6.768, 18.979], [0.468, 9.451, 14.797], [7.257, 3.694, 15.488]]}, "structure_after_r2SCAN": {"cell_angstrom": [10.5, 10.5, 30.0], "elements": "Si O O Si O O Si O O O O O O O O O O O Si Si O Si O O O O Si Si O O Si O O Si Si O Si O Si Si O O O O Si Si O O O O O O O Si Si O O O Si Si Si O O Si O O O Si O O O Si O Hf Hf O Hf O O O Hf O O Hf O O O O O O Hf Hf Hf O O O O Hf O Hf Hf O O Hf Hf O O Hf O Hf Hf O Hf O Hf O Hf O O O O O Hf O O Hf O O O Hf O O O O O O O O O O O Hf O Hf O O O O O Mo O O Mo Dy O O O O Dy Mo O O O O O O O Mo O O O Mo Mo", "tags": "11011001011100100110111101100100010001010000011110010010001101101000101011122212211221222112121122221112122112222112111122112212112121122122111211111111111111111111111111111", "positions_angstrom": [[4.105, 10.093, 11.293], [3.18, 6.495, 9.726], [6.627, 9.704, 5.219], [9.642, 1.293, 10.731], [0.549, 0.544, 15.481], [6.718, 4.893, 7.413], [4.509, 2.993, 8.126], [5.876, 2.95, 9.0], [7.6, 8.615, 7.511], [0.315, 1.001, 11.842], [5.674, 5.582, 11.543], [7.058, 9.768, 9.819], [5.556, 5.339, 5.076], [1.045, 4.351, 5.736], [4.158, 9.866, 9.696], [8.348, 3.036, 8.076], [1.243, 9.675, 5.35], [7.643, 4.728, 9.918], [2.14, 5.83, 10.805], [0.204, 8.68, 6.126], [3.418, 8.716, 11.819], [7.124, 10.282, 11.353], [3.052, 0.7, 11.776], [1.395, 6.997, 11.632], [4.457, 6.346, 7.195], [8.156, 1.047, 11.341], [6.472, 5.911, 12.956], [7.862, 9.688, 6.296], [9.864, 2.401, 6.039], [1.008, 4.947, 10.044], [4.021, 10.445, 8.235], [7.293, 3.114, 5.628], [2.915, 6.08, 5.102], [0.789, 3.391, 9.666], [3.371, 5.82, 8.258], [4.822, 3.277, 6.546], [7.117, 3.914, 8.656], [9.916, 0.31, 9.45], [1.555, 5.878, 5.992], [7.042, 5.988, 10.706], [3.652, 4.265, 8.675], [3.831, 10.454, 5.115], [1.917, 5.953, 7.573], [3.85, 1.557, 8.325], [6.113, 4.17, 6.074], [1.8, 1.688, 11.842], [6.847, 7.171, 9.631], [7.855, 6.322, 12.09], [5.574, 10.531, 11.806], [1.891, 1.73, 5.968], [5.171, 9.845, 7.254], [1.925, 2.572, 10.491], [8.015, 0.734, 6.784], [0.844, 2.901, 6.472], [1.802, 8.539, 11.71], [9.223, 9.119, 5.618], [2.683, 10.059, 7.4], [0.941, 3.118, 8.086], [10.452, 9.28, 9.276], [7.678, 8.454, 9.117], [2.395, 0.167, 5.913], [2.746, 4.899, 14.944], [7.698, 9.136, 12.341], [8.362, 2.306, 6.605], [1.187, 9.161, 10.33], [4.749, 7.971, 5.196], [0.517, 7.113, 5.734], [4.431, 6.442, 5.581], [9.218, 8.283, 9.633], [0.293, 8.938, 7.733], [9.877, 2.824, 10.248], [5.069, 9.499, 5.655], [6.83, 4.089, 20.112], [6.06, 2.311, 20.766], [6.445, 9.942, 17.235], [3.317, 9.182, 23.037], [4.434, 7.434, 23.326], [5.799, 0.431, 24.798], [4.666, 7.459, 21.211], [3.315, 5.687, 23.037], [4.432, 0.433, 23.323], [9.14, 5.572, 19.24], [4.701, 2.077, 19.339], [7.098, 9.176, 24.426], [3.317, 2.185, 23.035], [10.044, 7.556, 21.041], [8.567, 5.68, 23.037], [5.843, 2.177, 22.839], [8.242, 0.427, 24.848], [4.932, 0.333, 21.191], [0.89, 9.373, 20.782], [1.849, 9.181, 24.43], [0.243, 5.612, 20.516], [2.993, 3.934, 24.849], [7.828, 9.424, 20.342], [4.558, 3.951, 21.194], [8.242, 3.925, 24.847], [4.431, 3.935, 23.323], [8.246, 7.428, 24.854], [7.094, 2.176, 24.424], [3.497, 3.801, 19.372], [2.548, 10.182, 17.662], [5.587, 5.423, 16.281], [1.846, 2.183, 24.425], [1.845, 8.149, 18.001], [0.55, 3.933, 24.799], [8.568, 9.176, 23.037], [3.549, 0.277, 19.474], [3.778, 3.821, 17.378], [9.686, 7.428, 23.329], [9.682, 3.928, 23.324], [0.597, 9.172, 22.846], [7.097, 5.677, 24.426], [9.985, 0.357, 21.082], [5.954, 8.987, 20.81], [2.998, 7.435, 24.856], [8.364, 7.452, 19.454], [2.871, 4.975, 11.982], [2.286, 2.005, 18.882], [7.737, 1.697, 20.007], [5.845, 9.174, 22.842], [5.805, 7.428, 24.8], [1.237, 1.123, 17.43], [2.533, 1.996, 16.108], [5.8, 3.931, 24.798], [1.846, 5.683, 24.429], [6.533, 6.65, 18.773], [0.593, 2.177, 22.841], [10.125, 1.922, 18.551], [8.84, 0.168, 19.106], [5.844, 5.678, 22.841], [4.914, 0.791, 16.785], [0.594, 5.677, 22.844], [9.83, 3.903, 21.181], [8.194, 7.314, 14.934], [2.992, 0.434, 24.848], [8.566, 2.176, 23.034], [3.372, 7.128, 17.211], [0.555, 7.428, 24.804], [0.551, 0.433, 24.799], [8.133, 8.854, 17.988], [5.778, 5.768, 20.656], [7.208, 7.174, 21.06], [9.682, 0.427, 23.324], [6.743, 4.765, 13.995], [2.588, 8.793, 19.778], [4.385, 5.605, 19.113], [7.71, 2.273, 14.766], [0.23, 9.706, 18.78], [5.105, 6.567, 17.441], [7.766, 0.842, 17.564], [0.424, 4.953, 13.558], [7.305, 8.468, 14.092], [8.303, 3.49, 18.608], [1.233, 9.156, 13.119], [5.811, 8.013, 16.71], [1.761, 4.281, 20.193], [9.197, 9.483, 14.342], [0.706, 2.247, 20.616], [1.999, 4.364, 13.532], [2.142, 0.472, 20.934], [6.291, 3.056, 17.054], [4.914, 2.914, 14.811], [8.49, 4.275, 16.43], [5.906, 7.332, 13.581], [0.774, 8.348, 16.005], [5.286, 9.621, 18.946], [4.287, 2.428, 16.34], [6.67, 9.748, 15.097], [1.952, 2.508, 13.23], [0.978, 6.74, 18.945], [0.36, 9.477, 14.731], [7.114, 3.651, 15.528]]}, "notes_on_the_results": {"known_limit": "Where our DFT code holds a lanthanide's 4f shell in the core, it uses pslibrary's PAW files with an added f projector. That projector was set by agreement with VASP, so a repeat in VASP isn't wholly independent. "}, "run_times": ["melt and quench of 2 cells with the learned potential PET-MAD, 64 runs (173 atoms): 3,286 to 8,444 s each on 4 vCPUs (AMD EPYC, Intel Xeon).", "r²SCAN relaxation in our DFT code, 126 runs (173 atoms): 131 to 970 s each on 16 vCPUs (AMD EPYC, Intel Xeon).", "HSE06 single point in our DFT code, 4 runs (173 atoms): 811 to 1,374 s each on 16 vCPUs (AMD EPYC, Intel Xeon)."]}